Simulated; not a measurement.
{"formula": "Ba2PtZrO6", "space_group": "Fm-3m", "property": "lattice thermal conductivity", "of": {"temperature_K": 600}, "method": {"name": "the phonons' Boltzmann equation with three-phonon, four-phonon and isotope scattering, and wave-like tunnelling between branches, on forces from r²SCAN", "program": "The DFT code, phono3py 4.13 and FourPhonon 1.3, with our own scripts for the force constants", "known_error": "In our test of r²SCAN near 300 K on 44 crystals that are bonded in three dimensions, it lay typically 13% above single crystals' measured values and 50% above polycrystals', and one in ten was off by a factor of 2."}, "notes": ["The crystal is taken as perfectly ordered, and any mixing of its elements on one kind of site, as in a solid solution, would usually lower the conductivity, and greatly if their masses differ widely.", "The conductivity is a mean over directions, for the perfect lattice as it is at 0 K, whether or not that survives to this temperature.", "The force constants were fitted to the forces in 52 randomly displaced supercells, with Born charges found by perturbation theory with r²SCAN.", "The strongest bonds set the cubic forces' share, which says little of a loosely held atom.", "The carriers' medians are weighted by the heat that each mode carries, and that of the free path needn't be the product of the other two. These medians follow whichever modes still carry the heat, so more scattering can raise them.", "Branches are counted from the lowest at each wavevector.", "The phonons' mesh has 729 wavevectors, and a listed mode's share of the heat is that of all its equivalent wavevectors together. The modes nearest Γ also stand for the longer waves that the mesh misses, so their shares, and those of the lowest frequencies, depend on the mesh.", "Tunnelling between branches is in the conductivity, and is left out of the shares of the heat and of the medians.", "Wavevectors q are in the reciprocal axes of the conventional cell.", "The values leave out spin–orbit coupling.", "The remaining notes are on the crystal's structure and ground state.", "In our tests on compounds of Rh, Ir, Pd, Pt or Au with oxygen or a halogen, the gap in r²SCAN was typically 30 to 50% narrower than HSE06's, which may itself be too wide.", "With spin–orbit coupling a gap in r²SCAN is usually too narrow, so it needn't be nearer the real one than the gap without."], "values": {"conductivity_W_per_m_K": 4.2, "isotopically_pure_conductivity_W_per_m_K": 4.3, "conductivity_in_100_nm_grains_W_per_m_K": 3.3, "frequency_below_which_heat_is_carried_in_100_nm_grains_cm-1": {"50%": 87, "90%": 293}, "percent_of_heat_by_the_lowest_three_branches_in_100_nm_grains": 56, "lattice_thermal_diffusivity_mm2_per_s": 1.5, "isochoric_heat_capacity_MJ_per_m3_K": 2.81, "heat_carriers": {"median_free_path_nm": 20, "median_speed_km_per_s": 3.1, "median_lifetime_ps": 5.3, "percent_of_heat_capacity_that_carries_half_the_heat": 0.81}, "frequency_below_which_heat_is_carried_cm-1": {"50%": 74, "90%": 245}, "percent_of_heat_by_frequency_cm-1": {"0 to 50": 35, "50 to 100": 30, "100 to 150": 12, "150 to 200": 9, "200 to 250": 4, "250 to 300": 2, "300 to 350": 3, "over 350": 4}, "percent_of_heat_by_branch": {"1": 22, "2": 21, "3": 23, "4": 3, "5": 1, "6": 1, "7 to 30": 29}, "modes_that_carry_the_most_heat": [{"branch": 3, "at": "q = (1/9, 1/9, 1/9)", "equivalent_wavevectors": 8, "frequency_cm-1": 46, "speed_km_per_s": 5.7, "lifetime_ps": 16, "percent_of_heat": 8.3}, {"branch": 1, "at": "q = (1/9, 1/9, 1/9)", "equivalent_wavevectors": 8, "frequency_cm-1": 29, "speed_km_per_s": 3.5, "lifetime_ps": 30, "percent_of_heat": 5.8}, {"branch": 2, "at": "q = (1/9, 1/9, 1/9)", "equivalent_wavevectors": 8, "frequency_cm-1": 29, "speed_km_per_s": 3.5, "lifetime_ps": 30, "percent_of_heat": 5.8}, {"branch": 3, "at": "q = (2/9, 2/9, 0)", "equivalent_wavevectors": 12, "frequency_cm-1": 75, "speed_km_per_s": 5.4, "lifetime_ps": 8.5, "percent_of_heat": 4.4}, {"branch": 3, "at": "q = (1/3, 1/9, 1/9)", "equivalent_wavevectors": 24, "frequency_cm-1": 87, "speed_km_per_s": 5.0, "lifetime_ps": 5.1, "percent_of_heat": 4.2}, {"branch": 3, "at": "q = (2/9, 0, 0)", "equivalent_wavevectors": 6, "frequency_cm-1": 57, "speed_km_per_s": 6.0, "lifetime_ps": 10, "percent_of_heat": 4.1}, {"branch": 2, "at": "q = (2/9, 0, 0)", "equivalent_wavevectors": 6, "frequency_cm-1": 29, "speed_km_per_s": 3.1, "lifetime_ps": 29, "percent_of_heat": 3.1}, {"branch": 1, "at": "q = (2/9, 0, 0)", "equivalent_wavevectors": 6, "frequency_cm-1": 29, "speed_km_per_s": 3.1, "lifetime_ps": 29, "percent_of_heat": 3.1}], "heat_capacity_weighted_anharmonic_linewidth_percent_of_frequency": 3.5, "cubic_forces_at_classical_thermal_displacements_percent_of_harmonic": 20, "four_phonon_percent_of_heat_carrying_phonons_scattering": 10, "tunnelling_percent_of_conductivity": 10}, "structure": {"cell": {"a": 8.211}, "sites": [["Ba", "8c", 0.25, 0.25, 0.25], ["Pt", "4a", 0, 0, 0], ["Zr", "4b", 0.5, 0.5, 0.5], ["O", "24e", 0.2464, 0, 0]], "relaxed_in": "r²SCAN", "starting_structure": "a calculated one from the Alexandria database"}, "ground_state": {"method": "r²SCAN", "program": "dft", "energy_above_hull_meV_per_atom": 0, "magnetic_order": "none"}, "notes_on_the_results": {"notes": ["The conductivity would be 11% higher without four-phonon scattering, and 1% lower in the relaxation-time approximation.", "Our own correction for the longest sound waves, which phono3py's mesh samples poorly, gives 13% of the conductivity.", "The grains' walls are taken to scatter every phonon. The conductivity in grains includes 0.42 W/(m K) of tunnelling, which was calculated again with the walls' scattering added to the modes' widths.", "Tunnelling isn't calculated again for the mean values without four-phonon scattering and with one isotope of each element, but is held at 0.42 W/(m K).", "By the fitted force constants, the lowest optical mode at Γ is 119 cm⁻¹, with 100% of its kinetic energy on Ba; and the lowest mode of the waves that double the cell, at L, is 90 cm⁻¹, moving the atoms mostly across the wavevector, with 87% of its kinetic energy on Ba and 11% on Zr. A mode can be low because its atoms are heavy, so these shares needn't show which atom is held most loosely.", "A separate calculation of its harmonic spectrum, by frozen waves, found no imaginary mode at its own wavevectors."]}, "run_times": {"this_property": ["Drawing of randomly displaced supercells: 1 s on 4 vCPUs (AMD EPYC).", "r²SCAN single point, 34 runs: from 12 s (30 atoms, 9 k-points) to 23 s (40 atoms, 12 k-points) on 4 vCPUs (AMD EPYC), summing to 9.9 min.", "r²SCAN single point, 22 runs (50 atoms): from 7 s (9 k-points) to 12 s (12 k-points) on 16 vCPUs (AMD EPYC), summing to 3.3 min.", "r²SCAN DFPT permittivity and Born charges with their ground state (10 atoms, 5×5×5 k-mesh, further k-points of its own for the field's response): 35 s on 4 vCPUs (AMD EPYC).", "phono3py and FourPhonon, phonon Boltzmann transport with three-phonon scattering and randomly sampled four-phonon processes, after a fit of force constants to given forces (10 atoms, 729 three-phonon q-points): 44 s on 16 vCPUs (Intel Xeon).", "Together these used 1.8 vCPU-hours."]}}